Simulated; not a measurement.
{"material": "amorphous Sr₀.₆Ta₀.₄O₁.₆ on Si", "family": "amorphous insulators on silicon, germanium and other cubic channels", "design": {"channel": "Si", "host": "Sr", "guest": "Ta", "share": 0.4, "nitrogen": 0}, "what": "one cell of amorphous Sr₀.₆Ta₀.₄O₁.₆", "formula": "Sr24Ta16O64", "method": "Quenched from the melt with the learned potential PET-MAD, which also gave the vibrations, and relaxed with its cell in r²SCAN (our DFT code). The gap with vibrations is from one snapshot, so its difference from the gap at rest is noisy. A gap is at Γ. It passes over one filled level for every 20 anions, and up to as many empty ones that are spread over fewer than ten atoms. The optical permittivity is from r²SCAN in VASP.", "check_against_measurements": {"summary": "This method failed its check, against internal photoemission from one group on 12 channels and photoemission from seven groups on silicon. Between channels, a change in the insulator's conduction edge over the channel's valence edge was 0.68 eV off (root mean square), where 0.5 was allowed and predicting no change gives 0.70. A change of insulator was 0.69 eV off for electrons, against 0.64, and 0.87 for holes, against 0.92. Without silica, both were about twice as far off as predicting no change. Against internal photoemission, the conduction edges of insulators other than silica lay 0.5 eV too low on silicon, on average, and 0.5 eV too high on germanium. Barriers for holes were 0.7 eV too high on average, and Al₂O₃'s and HfO₂'s on silicon 0.9 to 2.3 eV too high. Nine of the alloy channels weren't compared, SiGe among them. The channel's gap, which the barrier for electrons subtracts, is unchecked, as are the density, the permittivity and the bonds.", "properties": {}}, "caveats": ["By our own rule, a cell is partly crystallised if its cations' strongest Bragg peak is over half a perfect crystal's. Glassy ones have 0.15 to 0.4 of it, and some lie between.", "The hybrid's gaps of these glasses can miss those of real films by about 2 eV either way. Silica's is 9.9 eV against a measured 8.9 (Afanas'ev and Stesmans, 2000)."], "quench_ps": 13.8, "partly_crystallised": false, "density_g_cm3": 5.746, "optical_permittivity_zz": 3.253, "gap_ev": {"r2scan": 4.22, "hse06": 5.213, "dielectric_dependent_pbe0": 6.476, "dielectric_dependent_pbe0_with_vibrations": 6.269}, "cations": {"Sr": {"anions_around": 6.75, "median_bond_angstrom": 2.574}, "Ta": {"anions_around": 5.188, "median_bond_angstrom": 1.907}}, "largest_force_left_ev_angstrom": 0.032, "structure_from_learned_potential": {"lattice_angstrom": [[12.032, 0.0, 0.0], [0.0, 12.032, 0.0], [0.0, 0.0, 12.032]], "sites_fractional": [["Sr", 0.7296, 0.0196, 0.4458], ["Sr", 0.6697, 0.8888, 0.8893], ["O", 0.1388, 0.0692, 0.2416], ["Ta", 0.8801, 0.7121, 0.8006], ["O", 0.4402, 0.8778, 0.9188], ["O", 0.5457, 0.3487, 0.6066], ["O", 0.2243, 0.8839, 0.1213], ["Ta", 0.6284, 0.4542, 0.5191], ["O", 0.4393, 0.6383, 0.858], ["Ta", 0.6786, 0.7882, 0.2194], ["Sr", 0.4227, 0.7154, 0.459], ["O", 0.2324, 0.7729, 0.812], ["Ta", 0.9087, 0.3154, 0.097], ["Ta", 0.2547, 0.0474, 0.1467], ["Sr", 0.1105, 0.6337, 0.6725], ["Sr", 0.172, 0.2565, 0.3301], ["O", 0.7905, 0.212, 0.0322], ["O", 0.3725, 0.1718, 0.3801], ["O", 0.002, 0.4158, 0.0211], ["O", 0.9888, 0.0321, 0.811], ["O", 0.8097, 0.0051, 0.9607], ["Sr", 0.1715, 0.5758, 0.9384], ["Sr", 0.7159, 0.0587, 0.1407], ["O", 0.6392, 0.3661, 0.8455], ["Ta", 0.8985, 0.1178, 0.9046], ["O", 0.7794, 0.227, 0.467], ["O", 0.585, 0.1599, 0.9645], ["Ta", 0.3872, 0.7735, 0.8175], ["Ta", 0.8826, 0.2462, 0.3545], ["O", 0.851, 0.1064, 0.2879], ["O", 0.2358, 0.0669, 0.9896], ["O", 0.3001, 0.2, 0.1587], ["O", 0.5701, 0.3507, 0.097], ["O", 0.2382, 0.6963, 0.5368], ["Sr", 0.9988, 0.1958, 0.6331], ["O", 0.8765, 0.858, 0.5129], ["Sr", 0.2297, 0.8888, 0.5955], ["Ta", 0.4484, 0.0381, 0.3651], ["O", 0.8112, 0.3353, 0.2321], ["O", 0.5765, 0.4128, 0.3804], ["O", 0.4654, 0.5469, 0.1812], ["O", 0.107, 0.2782, 0.8134], ["Ta", 0.3153, 0.5434, 0.1763], ["Sr", 0.4168, 0.8031, 0.1264], ["O", 0.3514, 0.2859, 0.7741], ["O", 0.0113, 0.2876, 0.2142], ["O", 0.5356, 0.0871, 0.5193], ["Sr", 0.0041, 0.9941, 0.3668], ["O", 0.9808, 0.6127, 0.5132], ["O", 0.8452, 0.2242, 0.8038], ["O", 0.5996, 0.874, 0.5335], ["O", 0.3628, 0.0325, 0.6719], ["O", 0.5878, 0.0537, 0.3023], ["Sr", 0.4428, 0.3168, 0.2432], ["O", 0.9414, 0.4005, 0.4218], ["Sr", 0.1546, 0.5694, 0.4015], ["Sr", 0.8607, 0.4302, 0.8195], ["O", 0.5527, 0.5787, 0.5734], ["O", 0.7952, 0.8394, 0.7292], ["O", 0.0114, 0.1873, 0.4294], ["Sr", 0.4161, 0.0929, 0.8687], ["O", 0.6294, 0.8642, 0.0946], ["O", 0.2737, 0.4474, 0.059], ["Sr", 0.17, 0.2778, 0.0165], ["O", 0.4365, 0.8128, 0.6739], ["O", 0.7983, 0.7248, 0.9293], ["O", 0.5494, 0.7563, 0.294], ["O", 0.5822, 0.015, 0.7416], ["O", 0.0712, 0.8234, 0.2956], ["Sr", 0.481, 0.4638, 0.767], ["Ta", 0.2142, 0.3454, 0.7301], ["Sr", 0.6936, 0.2119, 0.6676], ["Ta", 0.9205, 0.927, 0.6457], ["O", 0.2762, 0.4416, 0.2955], ["O", 0.0565, 0.7513, 0.0456], ["O", 0.7571, 0.5551, 0.4608], ["O", 0.3903, 0.9267, 0.4621], ["O", 0.0039, 0.8067, 0.7398], ["O", 0.2356, 0.4963, 0.7583], ["O", 0.2032, 0.3004, 0.5823], ["O", 0.7615, 0.4052, 0.6103], ["O", 0.9901, 0.1844, 0.0147], ["Sr", 0.7132, 0.7236, 0.5755], ["Sr", 0.3948, 0.2206, 0.5753], ["Sr", 0.6717, 0.4818, 0.2142], ["Ta", 0.5031, 0.9645, 0.6198], ["O", 0.2737, 0.6781, 0.2781], ["O", 0.8197, 0.607, 0.7038], ["O", 0.2684, 0.6691, 0.0771], ["O", 0.9866, 0.6068, 0.856], ["O", 0.7855, 0.4193, 0.0293], ["O", 0.7669, 0.6612, 0.1985], ["Sr", 0.1148, 0.9025, 0.9253], ["Sr", 0.9117, 0.7124, 0.353], ["O", 0.7761, 0.8763, 0.2971], ["O", 0.8348, 0.0556, 0.6303], ["Sr", 0.9131, 0.6064, 0.0605], ["Ta", 0.8945, 0.4827, 0.5414], ["Ta", 0.1417, 0.7459, 0.1793], ["Ta", 0.6571, 0.2977, 0.984], ["O", 0.3874, 0.9889, 0.2245], ["O", 0.0538, 0.9854, 0.5821], ["O", 0.9888, 0.4267, 0.6544], ["O", 0.055, 0.6163, 0.2229]]}, "structure_after_r2scan": {"lattice_angstrom": [[12.075, -0.267, -0.033], [-0.267, 12.116, 0.054], [-0.033, 0.054, 11.901]], "sites_fractional": [["Sr", 0.7296, 0.0162, 0.4454], ["Sr", 0.6682, 0.8793, 0.8864], ["O", 0.1375, 0.0669, 0.2392], ["Ta", 0.8766, 0.7115, 0.8011], ["O", 0.4342, 0.8774, 0.9195], ["O", 0.5455, 0.348, 0.6132], ["O", 0.2266, 0.8845, 0.123], ["Ta", 0.6266, 0.4536, 0.5211], ["O", 0.4522, 0.6437, 0.8515], ["Ta", 0.6797, 0.7853, 0.2184], ["Sr", 0.4205, 0.7169, 0.4634], ["O", 0.2282, 0.7575, 0.8207], ["Ta", 0.9141, 0.3159, 0.0953], ["Ta", 0.2537, 0.0486, 0.1454], ["Sr", 0.1068, 0.6325, 0.6764], ["Sr", 0.1757, 0.2548, 0.3298], ["O", 0.7927, 0.2133, 0.0295], ["O", 0.3764, 0.1745, 0.3797], ["O", 0.0087, 0.4184, 0.0195], ["O", 0.9853, 0.0303, 0.8119], ["O", 0.8022, 0.0072, 0.9572], ["Sr", 0.1633, 0.5725, 0.9431], ["Sr", 0.7091, 0.058, 0.1364], ["O", 0.6419, 0.3601, 0.8465], ["Ta", 0.898, 0.1176, 0.9021], ["O", 0.7852, 0.2242, 0.4683], ["O", 0.5826, 0.1595, 0.9791], ["Ta", 0.3826, 0.7696, 0.8195], ["Ta", 0.886, 0.2447, 0.3524], ["O", 0.8485, 0.1073, 0.2846], ["O", 0.2351, 0.0662, 0.9862], ["O", 0.2984, 0.2024, 0.1561], ["O", 0.5746, 0.3557, 0.0988], ["O", 0.2347, 0.695, 0.5376], ["Sr", 0.9985, 0.1961, 0.6309], ["O", 0.8765, 0.8579, 0.5111], ["Sr", 0.2271, 0.8886, 0.5858], ["Ta", 0.4512, 0.0441, 0.3655], ["O", 0.8161, 0.335, 0.2308], ["O", 0.5742, 0.4069, 0.3828], ["O", 0.4671, 0.5486, 0.1833], ["O", 0.1078, 0.2751, 0.8065], ["Ta", 0.3173, 0.5462, 0.1769], ["Sr", 0.4176, 0.8119, 0.1298], ["O", 0.3497, 0.2918, 0.7754], ["O", 0.0141, 0.2875, 0.215], ["O", 0.5381, 0.09, 0.5211], ["Sr", 0.9981, 0.9937, 0.3618], ["O", 0.9785, 0.6149, 0.5128], ["O", 0.8484, 0.2213, 0.7979], ["O", 0.5968, 0.8735, 0.5433], ["O", 0.363, 0.0334, 0.6716], ["O", 0.5902, 0.054, 0.303], ["Sr", 0.4392, 0.3244, 0.2399], ["O", 0.9456, 0.4017, 0.4189], ["Sr", 0.1514, 0.5612, 0.4047], ["Sr", 0.8578, 0.4293, 0.8151], ["O", 0.5536, 0.5767, 0.5722], ["O", 0.7952, 0.8368, 0.7287], ["O", 0.0128, 0.1865, 0.4273], ["Sr", 0.4187, 0.0903, 0.8724], ["O", 0.6277, 0.8602, 0.0929], ["O", 0.2742, 0.4491, 0.0599], ["Sr", 0.1745, 0.2757, 0.0102], ["O", 0.423, 0.8183, 0.6741], ["O", 0.7991, 0.7248, 0.9327], ["O", 0.5535, 0.7563, 0.2999], ["O", 0.5811, 0.017, 0.7459], ["O", 0.0744, 0.8267, 0.2945], ["Sr", 0.487, 0.4638, 0.7746], ["Ta", 0.216, 0.3493, 0.7263], ["Sr", 0.6932, 0.2084, 0.6631], ["Ta", 0.9217, 0.9277, 0.6457], ["O", 0.2756, 0.4442, 0.2975], ["O", 0.0606, 0.7461, 0.0469], ["O", 0.7575, 0.5524, 0.456], ["O", 0.3913, 0.928, 0.4592], ["O", 0.0033, 0.8074, 0.7395], ["O", 0.2335, 0.4985, 0.7611], ["O", 0.2072, 0.3079, 0.5758], ["O", 0.7602, 0.4039, 0.6086], ["O", 0.9902, 0.1868, 0.0136], ["Sr", 0.7121, 0.7239, 0.5707], ["Sr", 0.3932, 0.2201, 0.5771], ["Sr", 0.6789, 0.4794, 0.2223], ["Ta", 0.5011, 0.9664, 0.6221], ["O", 0.2725, 0.6778, 0.2804], ["O", 0.8093, 0.6074, 0.7057], ["O", 0.2713, 0.6707, 0.0775], ["O", 0.9797, 0.6071, 0.8563], ["O", 0.7909, 0.4185, 0.0284], ["O", 0.7667, 0.6621, 0.1989], ["Sr", 0.1164, 0.8969, 0.9229], ["Sr", 0.9134, 0.7141, 0.3524], ["O", 0.7785, 0.877, 0.2945], ["O", 0.8367, 0.0518, 0.6281], ["Sr", 0.9104, 0.6051, 0.0619], ["Ta", 0.8933, 0.4814, 0.5362], ["Ta", 0.1441, 0.7449, 0.184], ["Ta", 0.6601, 0.2982, 0.9889], ["O", 0.3883, 0.9986, 0.2219], ["O", 0.0556, 0.9883, 0.5815], ["O", 0.9866, 0.4319, 0.653], ["O", 0.0507, 0.617, 0.2295]]}, "run_times": ["r²SCAN and HSE06 on the channel's crystal in our DFT code (8 atoms): 26 s on 16 vCPUs (Intel Xeon).", "melt, quench and vibrations of the glass with PET-MAD, 6 runs (104 atoms): 2,223 to 2,954 s each on 4 vCPUs (AMD EPYC).", "r²SCAN relaxation of the glass in our DFT code, 6 runs (104 atoms): 167 to 684 s each on 16 vCPUs (AMD EPYC).", "levels of the glass in our DFT code, once with HSE06 and twice with dielectric-dependent PBE0, 6 runs (104 atoms): 292 to 450 s each on 16 vCPUs (AMD EPYC).", "melt and quench of the insulator on the channel with PET-MAD, 10 runs (208 atoms): 843 to 2,215 s each on 16 vCPUs (AMD EPYC, Intel Xeon).", "r²SCAN relaxation of the stack in our DFT code, 10 runs (208 atoms): 135 to 441 s each on 16 vCPUs (AMD EPYC, Intel Xeon)."]}